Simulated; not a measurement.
{"formula": "La6Ir2Pt", "space_group": "P-31m", "property": "Mössbauer parameters", "of": {"nucleus": "193Ir"}, "method": {"name": "r²SCAN", "program": "dft", "known_error": "These runs use's own PAW data, which differ from the ground state's."}, "notes": ["Spin–orbit coupling is left out, which can move the gradients at and beside Ir and Pt. In our tests it moved some heavy elements' by next to nothing, and Bi's in Bi₂Se₃ by over half."], "values": {"sites": {"Ir": {"isomer_shift_mm_per_s": 3.8, "quadrupole_splitting_mm_per_s": -0.44, "Vzz_1e21_V_per_m2": -2.82, "asymmetry": 0, "Vzz_axis": "along c"}}}, "structure": {"cell": {"a": 7.18, "c": 6.828}, "sites": [["La", "6k", 0.3329, 0, 0.2339], ["Ir", "2c", "1/3", "2/3", 0], ["Pt", "1b", 0, 0, 0.5]], "relaxed_in": "r²SCAN", "starting_structure": "a calculated one from the Alexandria database"}, "ground_state": {"method": "r²SCAN", "program": "dft", "energy_above_hull_meV_per_atom": 34, "magnetic_order": "none"}, "notes_on_the_results": {"notes": ["The parameters are for atoms at rest. Velocities are for the γ ray of 73 keV. The splitting has the sign of eQVzz, for the ground level's tabulated quadrupole moment Q of +751 mb (Stone, IAEA, INDC(NDS)-0833, 2021).", "By Löwdin's projections in the DFT code, Ir's d orbitals hold 8.08 electrons, and dxy + dx²−y² − (dxz + dyz)/2 − dz² is 0.00, with z along the axis of Vzz. These counts move charge from anions to cations, so they compare only between sites with like neighbours, and to about 0.03 electron. A positive imbalance makes Vzz more positive, but uneven p orbitals, which aren't counted, often outweigh it.", "The isomer shift is against Ir metal, from the density at the nucleus by a straight line that is fitted to the measured shifts of 7 sites. So few sites make the known error itself unsure, and five of them are complex ions, which we calculated in salts of our own choice."]}, "run_times": {"this_property": ["r²SCAN single point with electric field gradients (9 atoms, 1,452 k-points): 2.1 min on 4 vCPUs (Intel Xeon).", "r²SCAN single point with electric field gradients on a coarser k-mesh as a check (9 atoms, 768 k-points): 2.0 min on 4 vCPUs (Intel Xeon).", "r²SCAN single point (9 atoms, 392 k-points): 28 s on 4 vCPUs (AMD EPYC).", "Together these used 18 vCPU-minutes."]}}